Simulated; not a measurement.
{"formula": "C9H15NO2", "space_group": "P1", "property": "refractive index and optical absorption", "method": {"name": "r²SCAN+rVV10 by independent particles, moved to HSE06's gap, without excitons, local fields, phonons or spin–orbit coupling", "program": "dft", "known_error": "In our tests on three crystals of molecules or rare-gas atoms the refractive index was 6 to 9% too high, partly because their relaxed cells are denser than the measured ones."}, "notes": ["Local fields, which are strong in a molecule or a molecular ion, would lower the index most along its bonds, and can halve the birefringence, though they hardly changed a carbonate's.", "The onsets rest on HSE06's gap, which is too narrow in such crystals, and leave out excitons, which lower a real edge and so take back much of that error, or reverse it. In our two tests, that gap lay 0.3 and 0.4 eV above the measured edge of absorption.", "Coordinates of k are in the reciprocal axes of the conventional cell.", "The remaining notes are on the crystal's structure and ground state.", "In a crystal of molecules, the gap in r²SCAN+rVV10 was typically 35 to 45% narrower than by G₀W₀ in our tests."], "structure": {"cell": {"a": 4.875, "b": 9.853, "c": 9.69, "alpha": 97.79, "beta": 99.53, "gamma": 102.51}, "sites": [["C", "1a", 0, 0, 0], ["C", "1a", 0.0272, 0.1412, 0.4028], ["C", "1a", 0.2092, 0.2349, 0.5405], ["C", "1a", 0.2427, 0.0121, 0.6296], ["C", "1a", 0.2356, 0.2931, 0.0193], ["C", "1a", 0.2933, 0.5722, 0.6017], ["C", "1a", 0.3234, 0.4783, 0.4688], ["C", "1a", 0.3247, 0.0497, 0.0456], ["C", "1a", 0.4384, 0.3528, 0.5092], ["C", "1a", 0.4354, 0.2076, 0.0759], ["C", "1a", 0.5219, 0.5636, 0.3884], ["C", "1a", 0.8223, 0.0174, 0.4331], ["C", "1a", 0.9196, 0.7673, 0.1775], ["C", "1a", 0.8553, 0.5905, 0.9556], ["C", "1a", 0.8992, 0.8429, 0.9365], ["C", "1a", 0.9536, 0.9377, 0.5375], ["C", "1a", 0.9928, 0.7421, 0.0308], ["C", "1a", 0.9961, 0.2159, 0.8963], ["H", "1a", 0.0703, 0.282, 0.6002], ["H", "1a", 0.1111, 0.4378, 0.3984], ["H", "1a", 0.1761, 0.0991, 0.3454], ["H", "1a", 0.1568, 0.5133, 0.6634], ["H", "1a", 0.1301, 0.3232, 0.1066], ["H", "1a", 0.2054, 0.6606, 0.5757], ["H", "1a", 0.2266, 0.7584, 0.045], ["H", "1a", 0.3554, 0.3902, 0.994], ["H", "1a", 0.4078, 0.0077, 0.1382], ["H", "1a", 0.4505, 0.657, 0.3638], ["H", "1a", 0.4174, 0.0113, 0.9567], ["H", "1a", 0.5045, 0.6176, 0.6706], ["H", "1a", 0.5338, 0.3082, 0.4243], ["H", "1a", 0.5368, 0.5005, 0.2893], ["H", "1a", 0.5432, 0.1964, 0.6925], ["H", "1a", 0.611, 0.3919, 0.6037], ["H", "1a", 0.7387, 0.5999, 0.4536], ["H", "1a", 0.691, 0.7628, 0.1695], ["H", "1a", 0.6213, 0.5728, 0.932], ["H", "1a", 0.6638, 0.8154, 0.9077], ["H", "1a", 0.719, 0.0266, 0.8155], ["H", "1a", 0.8013, 0.9024, 0.6043], ["H", "1a", 0.9119, 0.1996, 0.336], ["H", "1a", 0.9692, 0.6865, 0.2377], ["H", "1a", 0.9024, 0.0223, 0.0923], ["H", "1a", 1.0427, 0.8696, 0.2392], ["H", "1a", 0.9807, 0.8411, 0.4764], ["H", "1a", 0.9086, 0.5145, 0.0213], ["H", "1a", 0.9773, 0.8268, 0.8371], ["H", "1a", 0.9229, 0.5665, 0.8551], ["O", "1a", 0.3743, 0.9447, 0.7049], ["O", "1a", 0.569, 0.98, 0.3771], ["O", "1a", 0.6765, 0.2655, 0.1426], ["O", "1a", 0.8932, 0.2798, 0.807], ["N", "1a", 0.3463, 0.1487, 0.6279], ["N", "1a", 0.9005, 0.0772, 0.891]], "relaxed_in": "r²SCAN+rVV10", "starting_structure": "a measured one from the Crystallography Open Database"}, "values": {"refractive_index_at_long_wavelengths": 1.59, "electronic_permittivity": 2.53, "refractive_index_at_589_nm": 1.61, "refractive_index_at_589_nm_by_polarisation": {"at 35° from c": 1.53, "at 48° from b": 1.63, "at 47° from b": 1.65}, "birefringence_at_long_wavelengths": 0.112, "birefringence_at_589_nm": 0.119, "abbe_number": 58, "onset_of_direct_absorption_at_1_per_μm_eV": 5.47, "onset_above_band_gap_eV": 0.22, "onset_of_direct_absorption_at_10_per_μm_eV": 6.93, "direct_absorption_at_589_nm_per_μm": 0, "efficiency_of_an_ideal_solar_cell_0.5_μm_thick_by_direct_absorption_percent": 0.0}, "ground_state": {"method": "r²SCAN+rVV10", "program": "dft", "energy_above_hull_meV_per_atom": 107, "magnetic_order": "none"}, "notes_on_the_results": {"notes": ["Every transition is moved up by 1.35 eV, which makes the least direct gap 5.26 eV, as in HSE06. That is also its band gap, to within 0.02 eV.", "The transition across r²SCAN+rVV10's least direct gap, at the zone-boundary point k = (0.5, 0, 0), is weak: its Kane energy 2|p|²/m is 0.01 eV, as a mean over polarisations. The first transition at that point whose mean Kane energy is 1 eV or more lies 1.68 eV higher.", "Some polarisation reaches 1 per μm at 5.45 eV, and at 5.82 eV all of them do, a spread of 0.37 eV. The first polarisation lies at 39° from a and the last at 39° from b, 82° apart.", "Up to 12 eV, the mean ε₂, smoothed by 0.1 eV, has peaks of 0.24 at 5.9 eV, 1.7 at 7.1 eV and 1.6 at 8.3 eV.", "The remaining notes are on the crystal's structure and ground state.", "Its volume ends 9% smaller than in the measured structure from which it began. The calculation leaves out thermal and zero-point expansion."]}, "run_times": {"this_property": ["HSE06 single point with band energies (54 atoms, 16 k-points, bands at 4 k-points): 33 s on 16 vCPUs (AMD EPYC).", "r²SCAN+rVV10 single point with independent-particle optics (54 atoms, 48 k-points, 12-point k-mesh for the optics, 185 bands, k·p interpolation between the k-points): 47 s on 16 vCPUs (AMD EPYC).", "r²SCAN+rVV10 single point with independent-particle optics (54 atoms, 48 k-points, 1 k-point for the optics, 77 empty bands): 41 s on 16 vCPUs (AMD EPYC).", "Together these used 32 vCPU-minutes."]}}